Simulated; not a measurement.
{"formula": "Hf5Al3C", "space_group": "P6_3/mcm", "property": "optical response and colour of a metal", "method": {"name": "r²SCAN", "program": "dft", "known_error": "In our tests on 21 metals, its reflectance near 633 nm missed the measured one by 4 percentage points in the median, but by 19 to 28 in copper, TiN and AuAl₂, and in an earlier test by 38 in VN."}, "notes": ["The spectrum is that of independent particles, without local fields or spin–orbit coupling. The free electrons' damping isn't calculated, but taken as 0.1 eV. The transitions between bands are smeared by 0.1 eV, and their lifetimes, which would smooth peaks and dips, are left out.", "A reflectance is a flat surface's at normal incidence, and the colour is that of its mirror reflection in daylight. They and ε are means over polarisations. The film is free-standing and has that mean ε, and the sunlight is AM1.5G. The sphere is far smaller than the wavelength, and a value for a range is a mean over photon energy.", "The lowest plasmon is taken as the first energy at which ε₁ rises through zero with an ε₂ under 2, or under 5 if that zero is sharp. The strongest peak of energy loss can lie far higher. Over 8 eV ε₁ often grazes zero, so the plasmon can be many eV wide, and another zero could have counted. Its energy hasn't been tested against measurement."], "values": {"unscreened_plasma_energy_of_free_electrons_eV": 3.22, "least_unscreened_plasma_energy_over_polarisations_eV": 2.27, "polarisation_of_plasmon_and_onset": "along c", "lowest_plasmon_eV": 16.33, "interband_onset_eV": null, "reflectance_percent": {"450 nm": 50, "550 nm": 49, "633 nm": 56, "650 nm": 56}, "permittivity_at_633_nm": {"ε1": -2.1, "ε2": 19}, "interband_ε2": {"0.5 eV": 36, "0.75 eV": 36, "1 eV": 29, "1.25 eV": 27, "1.5 eV": 25, "2 eV": 18, "3 eV": 11, "5 eV": 7.2}, "plasmonic_quality_−ε1/ε2_at_633_nm": 0.11, "colour_CIELAB": {"L*": 76, "a*": 3, "b*": 0, "C*": 3}, "sunlight_absorbed_by_an_opaque_piece_percent": 45, "daylight_through_a_10_nm_film_percent": 26, "width_of_hyperbolic_range_eV": 0.0, "absorption_of_a_small_sphere_in_water_um2_per_um3": {"400 to 700 nm": 17, "700 to 1350 nm": 5.3}, "mean_interband_ε2_from_800_to_2500_nm": 31}, "structure": {"cell": {"a": 8.124, "c": 5.673}, "sites": [["Hf", "4d", "1/3", "2/3", 0], ["Hf", "6g", 0.2239, 0, 0.25], ["Al", "6g", 0.5964, 0, 0.25], ["C", "2b", 0, 0, 0]], "relaxed_in": "r²SCAN", "starting_structure": "a calculated one from the Materials Project"}, "ground_state": {"method": "r²SCAN", "program": "dft", "energy_above_hull_meV_per_atom": 71, "magnetic_order": "none"}, "notes_on_the_results": {"notes": ["The free electrons' plasma energy is 3.22 eV (2.3 across c and 4.6 along c). The plasmon is given for light polarised along c, where the crystal conducts best. That polarisation's ε₁ first rises through zero at 1.14 eV, but with an ε₂ of 14 that is too damped to count as a plasmon. The lowest zero that is sharp, or has little loss, is the plasmon at 16.33 eV.", "Up to 8 eV, the mean ε₂ of the transitions between bands has a local peak of 9.4 at 7.1 eV. For light polarised along c, the ε₂ of the transitions between bands is already over 1 at 0.3 eV, the lowest energy that is looked at, so no onset is given. A clear window, in which it stays under 1 just above the plasmon, is looked for only where the plasmon lies under 5 eV.", "At 633 nm, by axis, ε is −5.2 + 19i across c and 4.2 + 19i along c. Depending on the polarisation, it reflects 59% across c and 49% along c, a contrast of 10 points.", "Between 0.5 and 5 eV, a small sphere of it in water absorbs with its most prominent peak at 4.84 eV, where its cross-section for each volume is 55 μm² per μm³ and ε is −0.55 + 6.1i for the polarisation that absorbs most. The sphere's plasmon needs ε₁ near −3.5 and a small ε₂.", "From 4.00 eV to 4.89 eV, ε₁ is negative for one polarisation and positive for another, and that is the widest of several such stretches. But to count as hyperbolic it has to be larger in size than ε₂ in both, and no such range is 0.05 eV wide. Within that stretch it comes nearest at 4.24 eV, where ε is 2.2 + 8.6i across c and −2.2 + 9.6i along c."]}, "run_times": {"this_property": ["r²SCAN single point with independent-particle optics (18 atoms, 216 k-points, 289 bands, k·p interpolation between the k-points): 3.5 min on 4 vCPUs (AMD EPYC)."]}}